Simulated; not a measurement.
{"what": "the Al 2p, Si 2p and O 1s XPS lines at a defect", "defect": "a dangling bond on Si, backed by three Si (a model of the Pb1 centre)", "passivant": "Al in place of the Si", "place": "0.7 Å into the Si from interface 2, Si(001) under SiO₂", "stack": "SiO₂ on Si(001)", "series": ["XPS lines: one dangling bond's passivants (at H136, a dangling bond on Si, backed by three Si (a model of the Pb1 centre)) in a stack of SiO₂ on Si(001), by the passivant", "XPS lines: Al in place of the Si on the dangling bonds in a stack of SiO₂ on Si(001)"], "model": "The clean cell has 258 atoms and is 12.2 × 12.2 Å in the plane. It repeats 18 Å of Si and 12 Å of amorphous SiO₂, with no vacuum. In the plane the Si has r²SCAN's lattice constant (a = 5.444 Å). The film is one small, fully bonded network of about 2.3 g/cm³, which stands in for the glass. The channel's atoms with one, two and three bonds to O number 2, 6 and 2 at interface 1, and 4, 5 and 2 at interface 2. The cell is one of 48 networks that were annealed by switching bonds under a model of springs, with six H atoms on chosen sorts of site. The learned potential PET-MAD relaxed the lowest, and r²SCAN chose among eight for a low energy, a clean gap, a small field in the channel and a usual density. The cell was aged until 47 anneals and pushes with PET-MAD proposed nothing that r²SCAN put 0.01 eV lower. r²SCAN then relaxed its atoms and its period. A real interface has many local structures, and this is only one.", "method": "XPS binding energies by ΔSCF in VASP 6.6.1, with plane waves to 420 eV and PAW potentials, in the screened hybrid HSE06, the meta-GGA r²SCAN and the GGA PBEsol, each self-consistent. A binding energy is the total energy with one core electron taken from one atom, less the ground state's, with the atoms held. The valence electrons relax about the hole. The hole is spherical and has no spin, and the other core electrons are frozen, so there are no multiplets, spin–orbit splittings, satellites or widths. The structures were relaxed beforehand in our DFT code's HSE06. The runs have the one k-point (¼, ¼, ¼). The electron leaves the cell, and the hole's periodic images are removed by this study's own solution of Komsa and Pasquarello's model, with the layers' calculated optical permittivities. That leaves a lone hole at its nearest interface, with the thick layer on each side going on for ever, and with any layer of under 8.5 Å between them as it is. No layer has free carriers. The defect has the lowest form that a search found near its site, from starts that were built by rule or proposed by learned potentials. It's named as it was built, and its bonds show what it became. Only a few of the added and near atoms have a hole. Most near ones were picked for a bond to an added atom or for the largest change of their potential in our DFT code, so they aren't typical. Each charge has the spin that a search for lower electronic states found in our DFT code, and keeps it with the hole. Of the charges that stayed at the defect, those given are up to three that HSE06 has lowest as the Fermi level crosses the gap of Si, with the one at its top, and the neutral one of a bare O vacancy. None under −4 was tried, and those over +4 only for some impurities and added protons. The defect's own images are removed by that model too, with static permittivities, and its cell is lined up with the clean stack at the far atoms. The PAW files are Al_GW, H, O and Si_GW. VASP's warning from BRMIX comes once, as a charged cell's run starts from neutral atoms' densities, and is harmless there. Where mixing didn't settle, a run went on by direct minimisation, and any error from FEXCP is that first try's.", "known_errors": "Against measurements, this study's HSE06 values (r²SCAN's at metals) were off on average by 0.32 eV (28.4%) in 55 shifts of atoms at interfaces or defects (with the right sign in 50 of the 51 of 0.3 eV or more), 0.33 eV (12.1%) in 16 shifts between layers (with the right sign in 16 of the 16 of 0.3 eV or more) and 0.42 eV (42% of a typical shift of 1 eV) in 38 lines counted from another element's or from a metal's Fermi level. Our marks are 25% with nine right signs in ten for each of the first two groups, and 0.5 eV for the third. By those, the first misses. Without GeO₂'s values, whose miss led us to change Ge's PAW file, the first group was 0.29 eV (26.6%) off, and the first misses. 49 more measured values have no calculated one. A measured peak's assignment to a bonding is itself often inferred, and some were measured on another shell, as Ga's and Ge's 3d. Of the shifts in the first two groups, Si's 36 were 0.20 eV (10.8%) off; O's 12 were 0.50 eV (32.1%) off. As a test of the frozen core, HSE06's shifts between gas molecules were set against all-electron ΔSCF in PySCF: Al 2p was, on average over 2 shifts, 0.15 eV (12%) off; Si 2p was, on average over 5 shifts, 0.26 eV (12%) too large; O 1s was, on average over 15 shifts, 0.02 eV (1%) off. In r²SCAN, a cell of twice the area moved six shifts in three clean stacks by up to 0.04 eV (4% of a shift of 1 eV), and a 4 × 4 mesh of k-points by up to 0.01. A shift between two layers includes this model's interface dipole. Its error can only be judged from the band offsets, which have the functional's own error too. In our DFT code's HSE06 its barrier for holes from Si into amorphous SiO₂, as a mean over its interfaces, is 0.74 eV (17%) under the median of 4 laboratories' measurements. Over this study's defects the size checks average 0.02, 0.03 and 0.07 eV at charges 0, ±1 and ±2 (about 9, 3 and 6% of the initial-state changes), though far-reaching forms have none. At ±3 and ±4, where few have one, the correction for the defect's images averages 0.4 eV (25%). No higher charge has one, so those are the least sure. ", "notes": ["No value is given where the hole pulls an empty level under the filled ones, and draws electrons into it, which sudden photoemission need not do. That is so in r²SCAN and PBEsol for Al259 in charge 0."], "conventions": "A shift is positive where the binding energy is higher, and counts from a layer's mean line in the clean stack: Si 2p from that of the Si and O 1s from that of the amorphous SiO₂. A mean line is that of the layer's regular inner atoms, with their mean initial state and the mean screening of up to three of them. A shift's initial-state part is that of the core's Kohn–Sham level in the ground state, and its final-state part is the rest, which comes from how the hole is screened. Each binding energy is calculated as a difference from the same line in a gas, and put on an absolute scale by the measured Al 2p at 79.33 eV in Al(C₅H₇O₂)₃ (as given in Schaaf, Lawrence Berkeley Laboratory preprint LBL-4176, 1975, on an old scale that is probably about 0.2 eV low), Si 2p at 107.3 eV in SiH₄ (as given in Ozaki, arXiv:1607.05544, 2016) and O 1s at 539.9 eV in H₂O (as given in Huang, J. Chem. Theory Comput., 20, 7990, 2024). A shift uses no measured value. The valence edge of Si is its bulk's, at the layer's middle in the clean stack, in each functional's own bands, and a crystal's includes spin–orbit coupling. Its distance from this cell's last filled level is our DFT code's, with r²SCAN's for PBEsol. A measurement from the Fermi level is higher by that level's height over the edge. An IAO charge is an atom's charge in our DFT code's intrinsic atomic orbitals, in HSE06, without the hole. Atoms keep their numbers in the clean stack. A depth counts from the plane that divides two layers, which an interface's own atoms can lie on either side of. Both interfaces are Si(001) under SiO₂. Added atoms follow the last. A change is an atom's binding energy with the defect, less its own in the clean stack. Places in Å count from the defect's centre, with z across the layers.", "mean_lines_of_the_clean_stack": [{"line": "Si 2p", "layer": "Si", "inner_atoms": 90, "of_which_a_hole_counts_in_the_mean": 1, "shift_eV": "the zero", "Si 2p binding energy from the valence edge of Si, eV": {"HSE06": 99.15, "r²SCAN": 99.29, "PBEsol": 99.62}, "standard_deviation_of_their_initial_state_shifts_in_PBEsol_eV": 0.07, "slope_of_the_layer's_initial_state_shifts_along_z_in_PBEsol_eV_per_nm": 0.03, "part of the line that is screening by the other layers, in the continuum model, eV": 0.02}, {"line": "Si 2p", "layer": "amorphous SiO₂", "inner_atoms": 23, "of_which_a_hole_counts_in_the_mean": 3, "shift_eV": {"HSE06": 4.09, "r²SCAN": 4.21, "PBEsol": 3.82}, "Si 2p binding energy from the valence edge of Si, eV": {"HSE06": 103.24, "r²SCAN": 103.5, "PBEsol": 103.43}, "standard_deviation_of_their_initial_state_shifts_in_PBEsol_eV": 0.13, "slope_of_the_layer's_initial_state_shifts_along_z_in_PBEsol_eV_per_nm": 0.11, "part of the line that is screening by the other layers, in the continuum model, eV": -0.22}, {"line": "O 1s", "layer": "amorphous SiO₂", "inner_atoms": 42, "of_which_a_hole_counts_in_the_mean": 3, "shift_eV": "the zero", "O 1s binding energy from the valence edge of Si, eV": {"HSE06": 532.3, "r²SCAN": 532.63, "PBEsol": 532.79}, "standard_deviation_of_their_initial_state_shifts_in_PBEsol_eV": 0.1, "slope_of_the_layer's_initial_state_shifts_along_z_in_PBEsol_eV_per_nm": 0.11, "part of the line that is screening by the other layers, in the continuum model, eV": -0.22}], "the_same_atoms_in_the_clean_stack": [{"atom": "Si16", "place": "2.0 Å into the Si from interface 2", "bonds_angstrom": {"Si6": 2.352, "Si27": 2.359, "Si25": 2.36, "Si7": 2.367}, "iao_charge": -0.06, "Si 2p shift, eV": {"HSE06": -0.01, "r²SCAN": -0.01, "PBEsol": -0.02}, "parts_of_PBEsol's_shift_eV": {"initial_state": -0.1, "final_state": 0.08}}, {"atom": "O191", "place": "3.0 Å into the amorphous SiO₂ from interface 2", "bonds_angstrom": {"Si160": 1.616, "Si170": 1.62}, "bond_angles_degrees": [127], "iao_charge": -0.93, "O 1s shift, eV": {"HSE06": -0.24, "r²SCAN": -0.26, "PBEsol": -0.24}, "parts_of_PBEsol's_shift_eV": {"initial_state": -0.02, "final_state": -0.22}}], "with_the_defect": [{"charge": "0", "net_spin_moment_mu_B": 0, "Fermi levels at which our DFT code's HSE06 has it lowest of the charges that stayed at the defect, in eV over the valence edge of Si where that layer comes nearest, in a gap of 1.13 eV": [0.0, 1.13], "place": "0.8 Å into the Si from interface 2", "new_bonds_angstrom": {"Si8–Al259": 2.48, "Si16–Al259": 2.41, "Si17–Al259": 2.4}, "atoms_with_a_hole": [{"atom": "Al259", "which": "added", "place": "0.8 Å into the Si from interface 2", "bonds_angstrom": {"Si17": 2.395, "Si16": 2.41, "Si8": 2.483}, "bond_angles_degrees": [111, 116, 118], "iao_charge": 0.17, "Al 2p binding energy from the valence edge of Si, eV": {"HSE06": 72.98}}, {"atom": "Si16", "which": "bonded to the added Al", "place": "1.9 Å into the Si from interface 2", "bonds_angstrom": {"Si6": 2.328, "Si25": 2.342, "Si27": 2.38, "Al259": 2.41}, "iao_charge": -0.17, "Si 2p shift, eV": {"HSE06": -0.35, "r²SCAN": -0.35, "PBEsol": -0.33}, "parts_of_PBEsol's_shift_eV": {"initial_state": -0.37, "final_state": 0.04}, "change_eV": {"HSE06": -0.34, "r²SCAN": -0.33, "PBEsol": -0.31}, "parts_of_PBEsol's_change_eV": {"initial_state": -0.27, "final_state": -0.04}}, {"atom": "O191", "which": "3.6 Å from the defect's centre", "place": "2.8 Å into the amorphous SiO₂ from interface 2", "bonds_angstrom": {"Si160": 1.62, "Si170": 1.621}, "bond_angles_degrees": [128], "iao_charge": -0.93, "O 1s shift, eV": {"HSE06": -0.15, "r²SCAN": -0.18, "PBEsol": -0.19}, "parts_of_PBEsol's_shift_eV": {"initial_state": 0.08, "final_state": -0.27}, "change_eV": {"HSE06": 0.09, "r²SCAN": 0.07, "PBEsol": 0.06}, "parts_of_PBEsol's_change_eV": {"initial_state": 0.1, "final_state": -0.04}}], "near_atoms_angstrom": {"Al259": [0.0, 0.0, 0.0], "Si17": [-1.32, 1.67, 1.1], "Si16": [-0.18, -2.13, 1.11], "Si8": [2.26, 0.72, -0.75], "Si27": [1.69, -1.52, 2.45], "O135": [3.31, -0.45, -0.4], "O134": [2.79, 1.93, 0.18], "Si28": [0.47, 2.21, 2.56], "O235": [2.47, 1.1, -2.32], "O209": [1.11, -2.34, -2.56], "O191": [0.46, -0.01, -3.61], "O205": [0.27, 2.44, -2.79], "Si160": [1.29, 1.37, -3.4], "Si20": [3.61, -1.17, 1.08], "Si37": [1.09, 0.32, 3.82], "Si19": [2.38, 2.94, 1.4], "Si23": [-3.2, 0.94, 2.35]}, "PBEsol's initial-state changes of the near atoms' lines, with no hole, eV": {"Si17 2p": -0.26, "Si16 2p": -0.27, "Si8 2p": -0.19, "Si27 2p": 0.12, "O135 1s": -0.01, "O134 1s": -0.02, "Si28 2p": 0.12, "O235 1s": 0.02, "O209 1s": 0.03, "O191 1s": 0.1, "O205 1s": 0.02, "Si160 2p": 0.03, "Si20 2p": 0.0, "Si37 2p": 0.03, "Si19 2p": -0.04, "Si23 2p": -0.04}}], "agreement_of_the_functionals_on_the_changes": {"margin": 0.1, "all methods": {"on_each_atom's_sign": {"agree": 1, "disagree": 0, "too_close_to_tell": 1}, "on_each_pair's_order": {"agree": 1, "disagree": 0}}, "r²SCAN against HSE06": {"on_each_atom's_sign": {"agree": 1, "disagree": 0, "too_close_to_tell": 1}, "on_each_pair's_order": {"agree": 1, "disagree": 0}, "mean_difference": -0.005, "mean_absolute_difference_as_percent_of_the_mean_size": 7.0, "mean_absolute_difference_in_changes_between_atoms_as_percent_of_their_mean_size": 7.0}, "PBEsol against HSE06": {"on_each_atom's_sign": {"agree": 1, "disagree": 0, "too_close_to_tell": 1}, "on_each_pair's_order": {"agree": 1, "disagree": 0}, "mean_difference": 0.0, "mean_absolute_difference_as_percent_of_the_mean_size": 14.0, "mean_absolute_difference_in_changes_between_atoms_as_percent_of_their_mean_size": 14.0}}, "median minutes for one hole on 32 CPUs, with each functional starting from the last one's orbitals": {"PBEsol": 4.2, "r²SCAN": 5.2, "HSE06": 20.6}, "run_times": ["single points of the ground state in VASP, in PBEsol, then r²SCAN, then HSE06, 2 runs (257 to 258 atoms): 1,966 to 2,171 s each on 32 vCPUs (AMD EPYC, Intel Xeon).", "single points with a core hole in VASP, in PBEsol, then r²SCAN, then HSE06, 12 runs (257 to 258 atoms): 1,330 to 2,900 s each on 32 vCPUs (AMD EPYC, Intel Xeon).", "single points with a core hole and no empty bands in VASP, from PBEsol's ground state, in PBEsol, then r²SCAN (257 atoms): 1,012 s on 32 vCPUs (AMD EPYC)."]}